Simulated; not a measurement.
{"step": "CNH2* → CNH* + H*", "face": "Pt(111)", "about": "Part of a network of reactions for the thermal atomic layer deposition of Pt on itself. The slab was cut from the crystal at rev-vdW-DF2's lattice (a = 3.954 Å), and is 6.8 Å thick, with its lowest 50% of atoms held. In rev-vdW-DF2's tests of this slab with Cl, CO and an adatom, a finer k-mesh than the energies' moved an energy of adsorption by up to 0.02 eV (1.5%), a wider cell (where the site was the same) by 0.03 eV (1.7%), and more held layers by 0.04 eV (2.7%), where the percentages are of those energies' mean size.", "method": "Plane-wave PAW DFT in our DFT code. rev-vdW-DF2 made the structures and vibrations, from starts that learned potentials proposed, and r²SCAN+rVV10, optB88-vdW and RPBE are single points on those structures. optB88-vdW is close kin to rev-vdW-DF2, so their agreement shows little, and RPBE has no dispersion, so it binds large fragments too weakly. A star marks what is adsorbed. Each fragment is alone in its cell on a clean face, where a film that grows is crowded and rough. Energies are electronic, with no zero-point energy unless they say so. The slab is Pt76, with its lowest 38 atoms held, in a cell of 1.29 nm² by 22.5 Å, with a dipole correction. Its k-mesh is 2×2 shifted for structures and 3×3 shifted for energies, which are extrapolated from a Gaussian smearing of 0.2 eV. Each energy had a search for lower electronic states. rev-vdW-DF2's also tested for a magnet, and the other methods have spin only where it found one. Wavenumbers are with the slab held still, so by the reduced mass the stretch of a bond to one of its atoms is too low, by up to about half where that atom is much the lighter. Reactants and products are each at their lowest found, and apart, from runs that aren't among those timed here. Atoms count as bonded within 1.22 times the sum of their covalent radii plus 0.1 Å, and hollows of different stacking aren't told apart.", "search": "The learned potential PET-MAD began 18 scans and 40 guesses with the bonds half made, and refined the lowest, which it also tried at 24 other places. Another learned potential climbed from 32 copies of the lowest tops. DFT tried 3 of the lowest paths, and a lower one may exist. Moves between sites and conformers are taken to be faster than the step. One calculator jumped between all these structures, which is the likely cause of any warning on its trajectory's energy.", "known_errors": ["Against 15 barriers of small molecules on Ru, Rh, Ir and NiAl, derived from measurements (three are those of functionals that match molecular beams, one of them RPBE), the mean absolute error was 0.41 eV (46% of the mean size) in rev-vdW-DF2, 0.50 (55%) in r²SCAN+rVV10, 0.35 (39%) in optB88-vdW and 0.16 (18%) in RPBE. On average rev-vdW-DF2 put the 7 from the gas 0.56 eV (77%) too low, the 5 splittings on the surface 0.29 eV (31%) too low and the 3 recombinations 0.28 eV (22%) too high. In rev-vdW-DF2, 29 differences between them of over 0.2 eV (0.87 on average) were 58% off, and 86% had the right sign. So rev-vdW-DF2 missed our pass mark (0.2 eV and 25%, with differences under 50% off and 85% right in sign). RPBE met it. Trends between faces are barely tested. No measured case had a halogen, a precursor or a large ligand, or was on Mo or a silicide.", "A random 162 steps were searched again on PET-MAD alone, about three times as hard and from another seed. In rev-vdW-DF2 its top was over 0.1 eV lower (about 14% of a typical barrier) in 24, and that much higher in 11. Only 10 of the lower ones were converged saddles that lead to the products, and those were at most 0.5 eV lower.", "As a test of the program alone, VASP made r²SCAN+rVV10 single points on the same structures for 1099 steps of smaller fragments without spin. Its barriers differed from our DFT code's by a mean 0.004 eV (0.6% of their mean size), and by at most 0.03."], "outcome": "The top is a saddle that was converged on DFT's forces, with a negative curvature along its mode. DFT relaxations from its two sides gave the structures before and after it. Those could stop at 0.05 eV/Å, so either may be a shelf and no true minimum.", "top_above_the_reactants_eV": {"rev-vdW-DF2": 1.43, "r²SCAN+rVV10": 1.39, "optB88-vdW": 1.5, "RPBE": 1.64, "range": "0.25 eV, 17% of their mean size (0.11 eV without RPBE)"}, "reaction_energy_eV": {"rev-vdW-DF2": 0.63, "r²SCAN+rVV10": 0.6, "optB88-vdW": 0.65, "RPBE": 0.65, "range": "0.05 eV, 8% of their mean size (0.05 eV without RPBE)", "signs": "agree"}, "rates": {"about": "By transition-state theory, at kT/h over the highest in free energy of the top and the two sides, with no tunnelling, diffusion or count of equivalent paths. Where two fragments meet, a constant is per site, and is to be multiplied by both coverages. The adsorbate's atoms vibrate harmonically on a rigid slab, with imaginary modes and those under 50 cm⁻¹ raised to that, which understates the entropy of what is loosely bound.", "°C": [200, 300, 400], "forward": {"rev-vdW-DF2_zero_point_change_to_the_top_eV": -0.18, "rev-vdW-DF2_prefactor_over_the_top_at_300_°C_per_s": "1.8e+12", "log10_rate_constant_per_s": {"rev-vdW-DF2": [-1.0, 1.3, 2.9], "r²SCAN+rVV10": [-0.7, 1.6, 3.2], "optB88-vdW": [-1.8, 0.7, 2.4], "RPBE": [-3.3, -0.6, 1.3], "range": [2.6, 2.2, 1.9], "range_without_RPBE": [1.1, 0.9, 0.8]}}, "backward": {"rev-vdW-DF2_zero_point_change_to_the_top_eV": 0.03, "rev-vdW-DF2_prefactor_over_the_top_at_300_°C_per_s": "1.1e+12", "log10_rate_constant_per_s": {"rev-vdW-DF2": [3.2, 4.7, 5.8], "r²SCAN+rVV10": [3.3, 4.8, 5.9], "optB88-vdW": [2.7, 4.3, 5.4], "RPBE": [1.2, 3.1, 4.4], "range": [2.1, 1.7, 1.5], "range_without_RPBE": [0.6, 0.5, 0.5]}}}, "in_rev-vdW-DF2": {"apart": {"CNH2*": "C to 3 Pt", "CNH*": "C to 3 Pt", "H*": "H to 3 Pt"}, "along_the_path": {"before": {"eV_against_the_top_on_the_structures_mesh": -1.42, "parting_N2–H4_Å": 1.02, "bonded": "C to 3 Pt"}, "top": {"eV_against_the_top_on_the_structures_mesh": 0.0, "parting_N2–H4_Å": 1.44, "bonded": "C to 3 Pt; N to 1 Pt; H to 1 Pt"}, "after": {"eV_against_the_top_on_the_structures_mesh": -0.66, "parting_N2–H4_Å": 3.06, "bonded": "C to 3 Pt; N to 1 Pt; H to 1 Pt"}}, "at_the_top": {"bonds_to_the_slab_Å": {"C1–Pt(s)": [1.97, 1.98, 2.19], "N2–Pt(s)": [2.3], "H4–Pt(s)": [1.78]}, "own_bonds_Å": {"C1–N2": 1.33, "N2–H3": 1.03}, "bader_charge_e": -0.03, "bader_charges_e": {"C1": 0.33, "N2": -1.04, "H3": 0.42, "H4": 0.26}, "work_function_eV": {"clean": 5.95, "with_it": 5.5}, "d_band_centre_of_the_bonded_atoms_when_clean_eV": -2.18, "largest_move_of_a_slab_atom_Å": 0.25, "wavenumbers_cm-1": "1291i 188 291 354 405 546 592 773 1031 1148 1318 3348", "structure_Å": "C1 0.00 0.00 1.11; N2 -0.84 0.51 2.01; H3 -0.52 1.17 2.73; H4 -2.16 0.12 1.57; Pt(s) -0.58 -1.54 0.02; Pt(s) -1.03 1.57 -0.02; Pt(s) 1.73 0.28 0.19; Pt(s) -3.15 -0.27 0.15"}}, "run_times": ["a search for a fragment's poses with the learned potential PET-MAD (80 atoms): 171 s on 16 vCPUs (AMD EPYC).", "a search for a step's saddles with the learned potential PET-MAD (80 atoms): 1,568 s on 16 vCPUs (Intel Xeon).", "rev-vdW-DF2 search for a saddle and its ends in our DFT code, with the learned potential PET-MAD choosing the steps (80 atoms): 952 s on 16 vCPUs (AMD EPYC).", "rev-vdW-DF2 relaxation of a slab in our DFT code (76 atoms): 85 s on 16 vCPUs (Intel Xeon).", "rev-vdW-DF2 single point on a slab in our DFT code, with a search for lower electronic states, 3 runs (76 to 80 atoms): 46 to 1,223 s each on 16 vCPUs (AMD EPYC, Intel Xeon).", "r²SCAN+rVV10 single point on a slab in our DFT code, with a search for lower electronic states, 2 runs (76 to 80 atoms): 208 to 477 s each on 16 vCPUs (AMD EPYC, Intel Xeon).", "optB88-vdW single point on a slab in our DFT code, with a search for lower electronic states, 2 runs (76 to 80 atoms): 71 to 82 s each on 16 vCPUs (AMD EPYC).", "RPBE single point on a slab in our DFT code, with a search for lower electronic states, 2 runs (76 to 80 atoms): 47 to 78 s each on 16 vCPUs (AMD EPYC).", "searches for saddles and their ends with a learned potential, and not DFT (80 atoms): 18 s on one shared H100.", "rev-vdW-DF2 force constants of an adsorbate by finite differences in our DFT code (80 atoms): 505 s on 16 vCPUs (AMD EPYC)."]}